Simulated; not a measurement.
{"formula": "C10H16ClN2S4Sb", "space_group": "P-1", "property": "band gap", "method": {"name": "HSE06, without phonons or spin–orbit coupling, but for the values that name the coupling", "program": "dft", "known_error": ""}, "notes": ["HSE06's band edges were sought on its k-mesh, at points where the ground state's bands lie at or near their edges, and where its own levels pointed to a narrower gap. So a place that symmetry doesn't fix is usually taken from those bands, and is only rough.", "The change that spin–orbit coupling makes to the gap is from HSE06 made self-consistent with it.", "Coordinates of k are in the reciprocal axes of the conventional cell."], "structure": {"cell": {"a": 6.221, "b": 10.263, "c": 13.105, "alpha": 111.06, "beta": 91.19, "gamma": 102.71}, "sites": [["N", "2i", 0.1199, 0.2443, 0.0772], ["N", "2i", 0.3429, 0.87, 0.5733], ["H", "2i", -0.0044, 0.8408, 0.5605], ["H", "2i", 0.0462, 0.8952, 0.7412], ["H", "2i", 0.0625, 0.3838, 0.5971], ["H", "2i", 0.049, 0.4389, 0.1752], ["H", "2i", 0.0921, 0.039, 0.0839], ["H", "2i", 0.13, 0.905, 0.4636], ["H", "2i", 0.1496, 0.6684, 0.9407], ["H", "2i", 0.126, 0.2823, 0.3048], ["H", "2i", 0.189, 0.6764, 0.3552], ["H", "2i", 0.2345, 0.6793, 0.7413], ["H", "2i", 0.1455, 0.5934, 0.5571], ["H", "2i", 0.2925, 0.8409, 0.8587], ["H", "2i", 0.2943, 0.5235, 0.4438], ["H", "2i", 0.3306, 0.1717, 0.1606], ["H", "2i", 0.4307, 0.25, 0.5035], ["H", "2i", 0.4871, 0.2526, 0.3715], ["Sb", "2i", 0.4623, 0.6931, 0.1709], ["C", "2i", 0.0413, 0.6713, 0.8754], ["C", "2i", 0.0199, 0.1957, 0.2349], ["C", "2i", 0.1097, 0.6767, 0.429], ["C", "2i", 0.1282, 0.8314, 0.5066], ["C", "2i", 0.1606, 0.75, 0.8064], ["C", "2i", 0.1538, 0.1524, 0.1375], ["C", "2i", 0.2351, 0.2558, 0.9966], ["C", "2i", 0.2421, 0.6187, 0.495], ["C", "2i", 0.4327, 0.0002, 0.6468], ["C", "2i", 0.4398, 0.7453, 0.5513], ["S", "2i", 0.2065, 0.3761, 0.9352], ["S", "2i", 0.2755, 0.1278, 0.6696], ["S", "2i", 0.3133, 0.9546, 0.2826], ["S", "2i", 0.4177, 0.1498, 0.9476], ["Cl", "2i", 0.4711, 0.494, 0.7422]], "relaxed_in": "r²SCAN+rVV10", "starting_structure": "a measured one from the Crystallography Open Database"}, "values": {"band_gap_eV": 3.58, "gap_type": "indirect", "valence_top_at": "near k = (0.35, −0.09, 0.2)", "conduction_bottom_at": "zone-boundary point k = (0, 0, 0.5)", "least_direct_gap_eV": 3.63, "least_direct_gap_at": "zone-boundary point k = (0, 0, 0.5)", "band_gap_with_spin_orbit_eV": 3.55, "least_direct_gap_with_spin_orbit_eV": 3.6}, "ground_state": {"method": "r²SCAN+rVV10", "program": "dft", "energy_above_hull_meV_per_atom": 138, "band_gap_eV": 2.91, "band_gap_with_spin_orbit_eV": 2.88, "magnetic_order": "none"}, "notes_on_the_results": {"notes": ["The remaining notes are on the crystal's structure and ground state.", "Its volume ends 5% smaller than in the measured structure from which it began. The calculation leaves out thermal and zero-point expansion."]}, "run_times": {"this_property": ["HSE06 single point with band energies, 2 runs (68 atoms): 35 s (8 k-points, bands at 2 k-points) and 50 s (12 k-points, bands at 7 k-points) on 32 vCPUs (Intel Xeon).", "HSE06+SOC single point with band energies (68 atoms, 8 k-points, bands at 2 k-points): 4.0 min on 32 vCPUs (Intel Xeon).", "Together these used 2.9 vCPU-hours."]}}